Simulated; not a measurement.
{"formula": "VIrSi", "space_group": "Pnma", "property": "surface energy and work function", "of": {"face": "(2 1 0)", "termination": "Si, with V at 0.23 Å beneath it as cut"}, "method": {"name": "r²SCAN on a slab", "program": "dft", "known_error": "In our r²SCAN tests on four faces of Fe and Ni, work functions were 0.25 to 1.0 eV too low, and Fe's mean surface energy matched measurement; other magnets' are untested."}, "notes": ["The slab was started in the crystal's magnetic order, and no other was tried at the face.", "The surface stress is rough: in our test on one face of a metal, it went from 0.8 to 1.9 N/m with the mesh and the thickness.", "The moments are sizes, for each element's outermost atoms, however deep those lie. Each is within a sphere whose radius is about 0.4 of its atom's shortest bond, so a change in that bond at the face changes the value by that alone.", "The cut breaks 17.2 V–Ir (2.77 to 2.94 Å), 11.4 Ir–Si (2.37 to 2.42 Å), 11.4 V–Si (2.69 Å), 8.6 V–V (3.18 to 3.23 Å) and 2.9 Ir–Ir (2.87 Å) bonds per nm², for the two new faces together.", "The slab is bare and stoichiometric. A learned potential (PET-OMat) chose its cut and starting positions, from which r²SCAN relaxed it. A reconstruction may have been missed, and no other thickness was tried.", "The values leave out spin–orbit coupling.", "The remaining notes are on the crystal's structure and ground state.", "r²SCAN can give a metal moments that are too large, or that the real one lacks, and can choose the wrong order.", "r²SCAN's large moments on V made several metals' volumes over 5% too large in our tests."], "structure": {"cell": {"a": 6.127, "b": 3.899, "c": 7.054}, "sites": [["V", "4c", 0.0242, 0.25, 0.177], ["Ir", "4c", 0.1592, 0.25, 0.5554], ["Si", "4c", 0.2732, 0.25, 0.8729]], "relaxed_in": "r²SCAN", "starting_structure": "a calculated one from the Open Quantum Materials Database", "slab": {"atoms": 60, "thickness_A": 12.0, "surface_cell": {"a": 7.05, "b": 9.92, "gamma": 90.0}}}, "values": {"surface_energy_J_per_m2": 2.37, "work_function_eV": 4.74, "tensile_surface_stress_averaged_over_directions_N_per_m": 2.4, "outer_atoms_move_out_from_slab_middle_A": {"Si": -0.05}, "moment_within_spheres_of_topmost_atoms_μB": {"V": 2.01}, "their_moment_within_spheres_in_the_crystal_μB": {"V": 1.8}}, "ground_state": {"method": "r²SCAN", "program": "dft", "energy_above_hull_meV_per_atom": 0, "magnetic_order": "antiferromagnetic"}, "run_times": {"this_property": ["The learned potential PET-OMat, first guess at the structure, which DFT may not use (12 atoms): 11 s on 4 vCPUs (AMD EPYC).", "The learned potential PET-OMat, screening and relaxations of candidate slabs, 3 runs (at most 96 atoms): from 41 s (1 face) to 3.1 min (13 faces) on 16 vCPUs, summing to 4.8 min.", "r²SCAN relaxation in a fixed cell, 3 runs (spin-polarised, cell with vacuum): from 1.8 min (24 atoms, 60 k-points, 5 steps) to 6.5 min (60 atoms, 24 k-points, 6 steps) on 16 vCPUs (Intel Xeon), summing to 11 min.", "r²SCAN single point, 6 runs (spin-polarised): from 41 s (12 atoms, 1,296 k-points) to 2.6 min (60 atoms, 48 k-points, cell with vacuum) on 16 vCPUs, summing to 9.3 min.", "Together these used 6.6 vCPU-hours.", "These runs were for 3 cuts of its faces together."]}}